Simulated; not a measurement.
{"formula": "BaMgWF7", "space_group": "P2_1/c", "property": "magnetic ground state among collinear orders", "method": {"name": "r²SCAN+U (U = 3 eV on W)", "program": "dft", "known_error": "On oxides and halides with a U in our tests, it told rightly whether a magnet has a net moment or is an antiferromagnet in 158 of 184, missed measured ordered moments by 0.3 μB on average, and gave an order to 10 of 11 that really have none. Its competing phases and elements may have used any of our builds. Put on one zero, their energies agreed within 0.13 meV per atom in nine of ten, but about one magnetic run in fifty ended in another state."}, "notes": ["The moments are spins alone, and a site's is that within a sphere whose radius is about 0.4 of its atom's shortest bond. That holds only a third to three quarters of a 4d or 5d ion's spin.", "A label such as F3 counts that element's sites, in the structure's order.", "The values with spin–orbit coupling rest on a further run, with no atom moved and the spins started along c. All the others leave it out.", "The gap in r²SCAN+U may be too narrow, but a U on Mo or W can also open a gap in a crystal that is really a metal.", "The magnetic orders were compared without spin–orbit coupling, which is strong on W, and can change which is lowest."], "caution": "Some of these results are doubtful; see the notes after them.", "structure": {"cell": {"a": 5.593, "b": 10.131, "c": 9.777, "beta": 92.45}, "sites": [["Ba", "4e", 0.2361, 0.1729, 0.0042], ["Mg", "4e", 0.1844, 0.6098, 0.8084], ["W", "4e", 0.3052, 0.6107, 0.1822], ["F", "4e", 0.0099, 0.7184, 0.2467], ["F", "4e", 0.1002, 0.5397, 0.6316], ["F", "4e", 0.1308, 0.0623, 0.6226], ["F", "4e", 0.2391, 0.6989, 0.9898], ["F", "4e", 0.3683, 0.0408, 0.3762], ["F", "4e", 0.3953, 0.5408, 0.3737], ["F", "4e", 0.4711, 0.7139, 0.7455]], "relaxed_in": "r²SCAN+U (U = 3 eV on W)", "starting_structure": "a calculated one from the Alexandria database"}, "values": {"magnetic_order": "antiferromagnetic", "kind_of_order_is_decided_in_this_method": false, "net_moment_μB_per_formula_unit": 0.0, "site_moments_μB": {"W": [1.47, -1.47], "F3": [0.04, -0.04], "F4": [0.03, -0.03], "F5": [0.03, -0.03], "F6": [0.04, -0.04]}, "with_spin_orbit": {"sizes_of_spin_moments_μB": {"W": 1.45}}, "without_it_on_the_same_k_points": {"sizes_of_spin_moments_μB": {"W": 1.47}}, "list_of_orders": [{"order": "spins opposed in all of the W–W pairs at 4.81 Å, none at 5.32 Å and all at 6.28 Å", "energy_meV_per_magnetic_atom": -0.5}, {"order": "the ground state's order (spins opposed in all of the W–W pairs at 4.81 Å, all at 5.32 Å and none at 6.28 Å)", "energy_meV_per_magnetic_atom": -0.5}, {"order": "spins opposed in all of the W–W pairs at 4.81 Å, none at 5.32 Å and half at 6.28 Å", "energy_meV_per_magnetic_atom": -0.5}, {"order": "spins opposed in all of the W–W pairs at 4.81 Å, none at 5.32 Å and none at 6.28 Å", "energy_meV_per_magnetic_atom": -0.5}, {"order": "parallel spins", "energy_meV_per_magnetic_atom": 0}]}, "ground_state": {"method": "r²SCAN+U", "program": "dft", "energy_above_hull_meV_per_atom": 42}, "notes_on_the_results": {"notes": ["By their coarse meshes of k-points, the list's energies can be several meV off.", "The lowest orders that were compared lie within 1 meV per magnetic atom of each other, so in this method the crystal would order only below about 10 K, if at all, unless other pairs of spins couple more strongly.", "The lowest calculated mixture of competing phases rests on the fitted energy of W, with which that metal's compounds are usually off by 0.1 eV for each of its atoms, and seldom by over 0.3. Alloys and other metal-rich compounds of W are left out in r²SCAN+U, and one of them might lower the mixture.", "The magnetic order is undecided, since the lowest states are too close to rank with confidence. One of them has a net moment of 1.5 μB per formula unit, and the values are for another. Spins are opposed in all of the W–W pairs at 4.81 Å and in all at 5.32 Å. The spins form alternating (010) layers, 2.2 to 2.8 Å apart.", "This is the lowest state found from 14 collinear starts. The list's distances and energies, per W, are from rougher runs with fewer k-points, on the structure relaxed from parallel spins. With the full k-points, and relaxed only where that promised a gain, this state lies 0.5 meV per W below parallel spins. Relaxing this order promised next to no gain, so its structure is the one to which the parallel start relaxed. The gap depends on the order: in r²SCAN+U and on the same k-points, another state, with a net moment of 1.5 μB per formula unit, has a gap that is 0.16 eV narrower. In the rougher runs, an opposed order at −0.5 meV per W has a gap in r²SCAN+U that is 0.28 eV wider than parallel spins'. The list leaves out further states, from −0.4 up.", "The ground state's band edges weren't searched for again with spin–orbit coupling, so its gap with that may be too wide."]}}